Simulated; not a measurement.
{"formula": "SbS8Cl3", "space_group": "P-1", "property": "Mössbauer parameters", "of": {"nucleus": "121Sb"}, "method": {"name": "r²SCAN+rVV10", "program": "dft", "known_error": "In our tests its isomer shifts missed 16 measured ones by 0.5 mm/s on average, and its quadrupole couplings missed 83 measured ones of various elements, three of them Sb's, by 10% in the median."}, "notes": ["The parameters are for atoms at rest. Velocities are for the γ ray of 37.13 keV. The coupling is eQVzz, for the ground level's tabulated quadrupole moment Q of −543 mb (Stone, IAEA, INDC(NDS)-0833, 2021).", "The isomer shift is against InSb, from the density at the nucleus by a straight line that is fitted to the measured shifts of 16 sites. In our tests that line put InSb itself at +0.47 mm/s, and not at zero. How well it ranks similar crystals hasn't been tested.", "Spin–orbit coupling is left out, which can move the gradients at and beside Sb. In our tests it moved some heavy elements' by next to nothing, and Bi's in Bi₂Se₃ by over half.", "The remaining notes are on the crystal's structure and ground state.", "In a crystal of molecules, the gap in r²SCAN+rVV10 was typically 35 to 45% narrower than by G₀W₀ in our tests."], "values": {"sites": {"Sb": {"isomer_shift_mm_per_s": -6.15, "quadrupole_coupling_mm_per_s": 10.18, "Vzz_1e21_V_per_m2": -23.2, "asymmetry": 0.25, "Vzz_axis": "at 56° to its shortest bond (to Cl)"}}}, "structure": {"cell": {"a": 8.052, "b": 8.544, "c": 10.568, "alpha": 93.63, "beta": 107.73, "gamma": 111.98}, "sites": [["Sb", "2i", 0.1892, 0.4234, 0.1551], ["S", "2i", 0.0641, 0.2632, 0.5079], ["S", "2i", 0.1186, 0.1788, 0.861], ["S", "2i", 0.1625, 0.9903, 0.1813], ["S", "2i", 0.1612, 0.7365, 0.6489], ["S", "2i", 0.2898, 0.2997, 0.4425], ["S", "2i", 0.2958, 0.0669, 0.3877], ["S", "2i", 0.2894, 0.0461, 0.9099], ["S", "2i", 0.3483, 0.9877, 0.7419], ["Cl", "2i", 0.2293, 0.6153, 0.9961], ["Cl", "2i", 0.2434, 0.6505, 0.3278], ["Cl", "2i", 0.4871, 0.5416, 0.7901]], "relaxed_in": "r²SCAN+rVV10", "starting_structure": "a calculated one from the Materials Project"}, "ground_state": {"method": "r²SCAN+rVV10", "program": "dft", "energy_above_hull_meV_per_atom": 0, "magnetic_order": "none"}, "notes_on_the_results": {"notes": ["By Löwdin's projections, Sb's valence shell holds 1.85 s and 2.11 p electrons, of which the p orbital along the axis of Vzz holds 0.84 electrons, and the two across it 0.63 each on average. These counts move charge from anions to cations, so they compare only between sites with like neighbours, and to about 0.03 electron. In our tests such counts followed large changes of a gradient, but not always those of about 10%. In a few test crystals an s electron was worth about −19 mm/s of shift, and a p electron +1."]}, "run_times": {"this_property": ["r²SCAN+rVV10 single point with electric field gradients (24 atoms, 60 k-points): 16 s on 16 vCPUs (AMD EPYC).", "r²SCAN+rVV10 single point (24 atoms, 60 k-points): 25 s on 16 vCPUs (AMD EPYC).", "Together these used 11 vCPU-minutes."]}}